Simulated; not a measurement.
{"formula": "LiMnF5", "space_group": "Pmmn", "property": "magnetic ordering temperature, exchange couplings and magnons", "method": {"name": "r²SCAN+U (U = 1.7 eV on Mn) fit to collinear orders' energies, with a classical Monte Carlo", "program": "The DFT code and UppASD 6.0.2", "known_error": "On oxides and fluorides with a U it was mostly too low, and came within a quarter of the measured ordering temperature for 7 of 9 in our first test but only 1 of 11 in a second, where it gave 0.1 to 2 times the measured one, and it was far too high for a ferromagnetic iodide."}, "notes": ["These values belong to the calculated collinear order, which may well not be the real one, and another order would have others.", "The couplings are from the energies of collinear orders, with the relaxed crystal held. 17 runs were made, in cells of up to 28 atoms. The k-meshes have 24 to 54 points.", "The model leaves out anisotropy, which can hold a collinear order against a small gain.", "The Curie–Weiss temperature is much rougher than an ordering temperature, and can have the wrong sign where couplings compete.", "A coupling's neighbours are the number of such pairs that an atom of its first site has, on average.", "With the same couplings, quantum spins S would have mean-field and Curie–Weiss temperatures (S + 1)/S times as large as these classical ones.", "With a U the couplings and magnons may still be too strong. Classical spins order too low, which can hide that in the temperature.", "The remaining notes are on the crystal's structure and ground state.", "In our tests on five chlorides and bromides, the gap in r²SCAN with a U was up to 1.5 eV too narrow. We have tested no fluoride, whose gap may be several eV too narrow.", "r²SCAN+U can choose the wrong magnetic order, or give one to a crystal that really has none."], "caution": "Some of these results are doubtful; see the notes after them.", "structure": {"origin_choice": 2, "cell": {"a": 6.554, "b": 7.02, "c": 3.719}, "sites": [["Li", "2a", 0.25, 0.25, 0.0596], ["Mn", "2b", 0.25, 0.75, 0.2494], ["F", "2b", 0.25, 0.75, 0.7513], ["F", "4e", 0.25, 0.0037, 0.2523], ["F", "4f", 0.0225, 0.25, 0.7482]], "relaxed_in": "r²SCAN+U (U = 1.7 eV on Mn)", "starting_structure": "a calculated one from the Materials Project"}, "values": {"neel_temperature_K": null, "mean_field_temperature_K": 37, "curie_weiss_temperature_K": -38, "model_keeps_the_order": false, "magnon_bandwidth_meV": null, "mean_spins_with_what_they_induce_μB": {"Mn": 3.0}, "chief_couplings": [{"pair": "Mn–Mn", "distance_Å": 3.72, "neighbours": 2, "spins": "opposed", "J_meV": -4.72}, {"pair": "Mn–Mn", "distance_Å": 5.15, "neighbours": 4, "spins": "half opposed", "J_meV": -0.06}, {"pair": "Mn–Mn", "distance_Å": 5.15, "neighbours": 4, "spins": "half opposed", "J_meV": -0.02}, {"pair": "Mn–Mn", "distance_Å": 6.55, "neighbours": 2, "spins": "opposed", "J_meV": -0.03}, {"pair": "Mn–Mn", "distance_Å": 7.02, "neighbours": 2, "spins": "parallel", "J_meV": 0.01}]}, "measured": ["Measured on LiMnF5 (phase not stated): Curie-Weiss temperature -10 K."], "ground_state": {"method": "r²SCAN+U", "program": "dft", "energy_above_hull_meV_per_atom": 36, "magnetic_order": "antiferromagnetic"}, "notes_on_the_results": {"notes": ["They are fitted to E = −Σ J e·e over pairs of unit vectors, so a positive J favours parallel spins. There are 6 couplings, out to 7.5 Å, which take in those of longer bonds. Of the couplings, 1 is too small to tell from none, and taken as none. The fit has no separate term for 3 bonds within that reach, the shortest at 7.36 Å, so their couplings are either missing or taken in by others. The fit misses the energies by 0.00 meV per spin, where those energies span 9.7 meV per spin.", "All of one atom's couplings add up to: Mn +9.50 meV. In such a sum each counts as positive where it favours this order. In the model, parallel spins lie 9.7 meV per spin above this order, with the structure held.", "Cooled in UppASD, the model ends in a spiral or canted state, 0.03 meV per spin below this order. That gain is 0.6% of the cooled state's energy. In that state the Mn–Mn pairs at 5.15 Å that are opposed in this order have a mean cosine of 0.00, and the Mn–Mn pairs at 5.15 Å that are parallel in this order have a mean cosine of 0.00.", "In a classical Monte Carlo (UppASD) the cooled state orders at 4.7 K, against 37 K in mean field. Since that state isn't the collinear order that was calculated, only the mean-field figure, which is nearly the same for both, is given as a value. Its couplings of over a twentieth of the strongest join the spins only into chains. The Monte Carlo's figure then rests on what little holds the order together, and on the shape of the sample that was simulated, so it isn't given as a value. Whether and where the real crystal orders would also depend on quantum fluctuations and on the anisotropy, which is left out.", "The remaining notes are on the crystal's structure and ground state.", "Another structure of this formula, one from the Materials Project in space group P-1, lies 14 meV per atom below the crystal."]}, "run_times": {"this_property": ["r²SCAN+U single point, 3 runs (28 atoms, spin-polarised): from 7 s to 12 s (both of those: 36 k-points) on 16 vCPUs (Intel Xeon), summing to 27 s.", "r²SCAN+U single point, 14 runs (spin-polarised): from 21 s (14 atoms, 54 k-points) to 64 s (28 atoms, 24 k-points) on 4 vCPUs (Intel Xeon), summing to 7.9 min.", "UppASD, classical Heisenberg Monte Carlo temperature scan with the model's ground state (4 spins and 28 couplings per cell, supercells of some thousands of spins): 31 s on 16 vCPUs (AMD EPYC).", "Together these used 47 vCPU-minutes."]}}